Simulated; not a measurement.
{"formula": "CuCoOS", "space_group": "P2_1/m", "property": "band gap", "method": {"name": "HSE06, without phonons or spin–orbit coupling", "program": "dft", "known_error": "In our tests on 44 magnetic insulators of 3d metals, HSE06 missed the measured gap, mostly an edge of absorption, by 0.7 eV on average, and was usually too wide."}, "notes": ["Whether the gap is direct is judged in the zone of the magnetic cell, which is twice as large as the crystal's primitive cell and folds its bands.", "HSE06 can hold up moments and open a false gap in a compound that is really a metal, as many with one d electron or a mixed valence are.", "The remaining notes are on the crystal's structure and ground state.", "Without a U, r²SCAN can turn an insulating sulfide or selenide with moments into a metal, as r²SCAN did GaV₄S₈ in our tests, though most such metals had no gap in HSE06 either.", "r²SCAN can give a metal moments that are too large, or that the real one lacks, and can choose the wrong order."], "structure": {"cell": {"a": 3.708, "b": 3.568, "c": 8.789, "beta": 90.17}, "sites": [["Cu", "2e", 0.245, 0.25, 0.4366], ["Co", "2e", 0.1246, 0.25, 0.9027], ["O", "2e", 0.7469, 0.25, 0.4822], ["S", "2e", 0.2835, 0.25, 0.1522]], "relaxed_in": "r²SCAN", "starting_structure": "a calculated one from the Open Quantum Materials Database"}, "values": {"band_gap_eV": 0.16, "gap_type": "indirect", "least_direct_gap_eV": 0.43}, "ground_state": {"method": "r²SCAN", "program": "dft", "energy_above_hull_meV_per_atom": 468, "band_gap_eV": 0.0, "magnetic_order": "antiferromagnetic"}, "notes_on_the_results": {"notes": ["The remaining notes are on the crystal's structure and ground state.", "The crystal's relaxation began in space group P4/nmm with 8 atoms in the primitive cell, and didn't keep that symmetry."]}, "run_times": {"this_property": ["HSE06 single point with band energies, 2 runs (16 atoms, 72 k-points, spin-polarised): 2.9 min (bands at 5 k-points) and 3.0 min (bands at 16 k-points) on 16 vCPUs (AMD EPYC).", "PBEsol+U single point, 2 runs (16 atoms, 12 k-points, spin-polarised): 11 to 14 s each on 4 vCPUs (AMD EPYC).", "PBEsol+U search for the lowest filling of the orbitals (16 atoms, 12 k-points, spin-polarised, light settings): 91 s on 4 vCPUs (AMD EPYC).", "HSE06 single point with band energies (16 atoms, 72 k-points, bands at 5 k-points, spin-polarised): 25 min on 16 vCPUs (AMD EPYC).", "Together these used 8.4 vCPU-hours."]}}